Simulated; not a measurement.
{"formula": "AgCrF6", "space_group": "P-1", "property": "relaxed structure and formation energy", "method": {"name": "r²SCAN+U+rVV10 (U = 1 eV on Cr)", "program": "dft", "known_error": "On oxides and halides with a U in our tests, it missed measured formation enthalpies by 0.03 eV per atom and volumes by 2% on average; but in 131 F-rich crystals, r²SCAN+rVV10, mostly without a U, made every volume smaller than the measured one, by 6% on average. Its competing phases and elements may have used any of our builds. Put on one zero, their energies agreed within 0.13 meV per atom in nine of ten, but about one magnetic run in fifty ended in another state."}, "notes": ["The hull is built from a list of measured and predicted phases of these elements, in the same method. Most of those were relaxed by a learned potential and then loosely by DFT, which in a few left the potential's cell as it was.", "The energies of the metals with a U, and of O₂, F₂ and Cl₂, each have a shift that is fitted to measured formation enthalpies.", "In our tests on fluorides of Cr and Co, the method favoured the metal's higher valence by about 0.2 eV per metal atom, which bears on the energy above the hull.", "A label such as F1 counts that element's sites, in the structure's order.", "The formation energy is relative to fcc Ag, Cr's fitted energy and F₂'s fitted energy.", "r²SCAN+U+rVV10 can choose the wrong magnetic order, or give one to a crystal that really has none.", "With a U, an order of the d orbitals can distort a crystal far more than it really does."], "caution": "Some of these results are doubtful; see the notes after them.", "structure": {"cell": {"a": 4.845, "b": 4.95, "c": 5.362, "alpha": 113.64, "beta": 91.51, "gamma": 118.93}, "sites": [["Ag", "1a", 0, 0, 0], ["Cr", "1f", 0.5, 0, 0.5], ["F", "2i", 0.1284, 0.5903, 0.2852], ["F", "2i", 0.2753, 0.1542, 0.7207], ["F", "2i", 0.4389, 0.1729, 0.2652]], "relaxed_in": "r²SCAN+U+rVV10 (U = 1 eV on Cr)", "before_relaxation": {"source": "a calculated one from the Alexandria database", "space_group": "C2/m", "cell": {"a": 8.026, "b": 5.763, "c": 5.143, "beta": 112.74}, "sites": [["Ag", "2a", 0, 0, 0], ["Cr", "2d", 0, 0.5, 0.5], ["F", "4i", 0.2747, 0, 0.497], ["F", "8j", 0.0789, 0.2712, 0.7847]]}}, "values": {"formation_energy_eV_per_atom": -2.15, "energy_above_hull_meV_per_atom": 0, "band_gap_eV": 0.69, "gap_is_direct": false, "least_direct_gap_eV": 0.72, "density_g_per_cm3": 4.59, "volume_Å3_per_atom": 12.39, "magnetic_order": "ferrimagnetic", "kind_of_order_is_decided_in_this_method": true, "net_moment_μB_per_formula_unit": 1.0, "dimensions_of_bonding": 3, "is_polar": false, "nearest_neighbours_Å": {"Cr–F": 1.78, "Ag–F": 2.09}, "neighbours": {"Ag": "6 F (2 at 2.09, 2 at 2.15 and 2 at 2.42 Å) [AgF₆ octahedron, uneven bonds, angles 85 to 95°]", "Cr": "6 F (2 at 1.78, 2 at 1.82 and 2 at 1.87 Å) [CrF₆ octahedron]", "F1": "1 Cr at 1.78 Å and 1 Ag at 2.42 Å (Cr–F–Ag 133°)", "F2": "1 Cr at 1.82 Å and 1 Ag at 2.15 Å (Cr–F–Ag 134°)", "F3": "1 Cr at 1.87 Å and 1 Ag at 2.09 Å (Cr–F–Ag 128°)"}, "shortest_distances_of_other_pairs_Å": {"Ag–Cr": 3.57}, "lowest_mixture_of_other_formulas": [{"formula": "CrF4", "space_group": "C2/c", "share_of_atoms": 0.625, "formation_energy_eV_per_atom": -2.605, "structure_is_from": "the Materials Project"}, {"formula": "AgF2", "space_group": "Pbca", "share_of_atoms": 0.375, "formation_energy_eV_per_atom": -1.324, "structure_is_from": "the Materials Project"}], "energy_above_that_mixture_meV_per_atom": -26}, "notes_on_the_results": {"notes": ["DFT reaches this structure both by itself and after a learned potential has taken the relaxation's first steps. No distortion of lower symmetry was looked for, except any that an order of spins or orbitals brings, so the crystal may be unstable against one.", "The crystal's relaxation began in space group C2/m with 8 atoms in the primitive cell, and didn't keep that symmetry.", "Through its 6 F, Ag shares corners with 6 Cr. Through its 6 F, Cr shares corners with 6 Ag.", "No other structure of this formula was found to lie lower.", "Occupations of the d shells' natural orbitals, out of 1 for each spin, with U = 1 eV on Cr: Cr, majority 0.95, 0.93, 0.37, 0.33, 0.30 and minority 0.30, 0.27, 0.20, 0.15, 0.14.", "The electrons with a U may settle in several states, and this is the lowest that a search found in this cell. The orbitals with a U have less symmetry than the starting structure, and the atoms were free to follow.", "The band gap is indirect, from a point near k = (−0.59, 0.01, 0.37) to a point near k = (0.18, 0.15, 0.3). Both edges of the gap belong to the majority spin. The least direct gap within one spin lies at a point near k = (0.31, 0.06, 0.37). Here k is in the reciprocal axes of the conventional cell.", "The crystal has moments on Ag, which has no U, and in our tests on such compounds the gap in r²SCAN+U+rVV10 was typically a third of HSE06's."]}, "run_times": {"relaxation_and_ground_state": ["The learned potential PET-OMat, first guess at the structure, which DFT may not use (8 atoms): 13 s on 4 vCPUs (AMD EPYC).", "r²SCAN+U+rVV10 single point, 9 runs (8 atoms): from 8 s (180 k-points, light settings) to 28 s (72 k-points, spin-polarised) on 4 vCPUs (AMD EPYC), summing to 2.4 min.", "r²SCAN+U+rVV10 single point, 26 runs (spin-polarised): from 6 s (8 atoms, 245 k-points, light settings) to 26 s (16 atoms, 144 k-points, light settings) on 16 vCPUs (AMD EPYC), summing to 5.4 min.", "r²SCAN+U+rVV10 search for the lowest filling of the orbitals, 5 runs (8 atoms, 3×3×3 k-mesh, spin-polarised, light settings): 19 s to 3.6 min each on 4 vCPUs (AMD EPYC), summing to 9.0 min.", "r²SCAN+U+rVV10 relaxation, 7 runs (8 atoms, spin-polarised): from 10 s (180 k-points, 2 steps) to 34 s (162 k-points, 18 steps) on 16 vCPUs (AMD EPYC), summing to 2.2 min.", "r²SCAN+U+rVV10 single point, 2 runs (8 atoms, 80 k-points, spin-polarised): 42 to 47 s each on 4 vCPUs (AMD EPYC).", "r²SCAN+U+rVV10 single point with band energies, 3 runs (8 atoms, 432 k-points, spin-polarised): from 14 s (bands at 45 k-points) to 24 s (bands at 657 k-points) on 16 vCPUs (AMD EPYC), summing to 54 s.", "Together these used 3.2 vCPU-hours."]}}